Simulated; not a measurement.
{"material": "amorphous Si₉₅Mg₅ oxynitride with 13% N", "nominal_atomic_percent": {"Mg": 1.77, "N": 8.41, "O": 56.27, "Si": 33.56}, "how_its_cells_were_made": "The learned potential PET-MAD-S 1.6 cooled 6 melts of about 99 atoms (starting temperature 4000 to 4500 K) at 89 to 99 K/ps, with its pressure corrected to DFT's, to 45% of their starting temperature, and then to 300 K in a few ps. VASP, in r²SCAN+rVV10 without spin, then relaxed each glass's atoms and volume at 0 K. Springs kept the hot anions from pairing. So fast a quench leaves more disorder than a real glass has, and the composition may really crystallise or unmix.", "cell": "Number 3 of 6. One cell's values scatter about the glass's.", "atoms_in_the_cell": {"Mg": 1, "N": 8, "O": 55, "Si": 33}, "structure": {"method": "A learned potential's quench, last relaxed in r²SCAN+rVV10 by our DFT code.", "cubic_cell_side_angstrom": 10.938, "positions_angstrom": {"Mg": [[10.54, 10.27, 6.23]], "N": [[4.33, 3.37, 9.2], [1.45, 3.03, 9.16], [6.23, 9.27, 9.42], [0.9, 7.69, 9.35], [7.93, 7.72, 0.21], [3.36, 8.16, 9.34], [8.85, 9.34, 5.66], [2.36, 7.17, 6.95]], "O": [[0.45, 3.79, 0.72], [4.12, 10.78, 8.72], [8.12, 4.37, 7.24], [1.12, 5.21, 5.5], [9.21, 9.25, 9.36], [5.31, 4.28, 2.95], [2.84, 4.32, 7.18], [10.92, 3.17, 6.81], [2.93, 3.32, 0.47], [0.86, 8.11, 3.06], [1.73, 9.86, 1.25], [9.83, 5.86, 0.69], [9.73, 3.64, 9.16], [4.46, 5.29, 0.73], [10.46, 7.24, 5.08], [5.38, 6.91, 2.75], [0.23, 5.57, 2.9], [6.44, 8.81, 4.43], [9.5, 4.51, 5.05], [4.5, 9.37, 2.73], [2.91, 9.51, 6.95], [7.08, 3.3, 9.38], [9.71, 7.52, 7.54], [5.95, 1.15, 9.91], [2.04, 7.3, 0.85], [2.92, 1.61, 7.37], [1.39, 1.28, 0.29], [0.58, 5.33, 8.03], [6.77, 4.6, 5.06], [7.32, 2.68, 3.43], [5.73, 6.71, 9.75], [8.54, 1.42, 1.59], [0.69, 0.52, 5.37], [3.36, 0.75, 2.13], [5.28, 2.42, 4.92], [9.6, 1.63, 4.0], [0.54, 9.43, 7.78], [5.04, 7.89, 7.32], [0.8, 0.88, 2.76], [8.03, 6.63, 5.81], [4.61, 0.13, 6.03], [8.1, 10.24, 3.1], [9.38, 3.79, 2.32], [7.04, 0.38, 5.33], [10.52, 8.42, 0.81], [6.87, 5.48, 1.03], [7.76, 10.34, 0.38], [4.53, 10.28, 0.29], [2.73, 5.56, 9.9], [5.96, 1.91, 7.39], [8.07, 5.65, 9.53], [0.74, 3.0, 4.3], [4.05, 7.9, 4.83], [6.04, 0.51, 2.07], [9.24, 7.32, 2.76]], "Si": [[10.48, 4.73, 1.66], [10.67, 7.01, 3.52], [4.62, 10.71, 1.84], [7.09, 6.34, 10.6], [7.6, 0.13, 1.8], [9.32, 7.35, 1.13], [1.06, 8.44, 1.49], [7.63, 9.92, 4.65], [7.79, 9.15, 10.23], [0.08, 3.98, 5.39], [6.14, 3.5, 4.08], [5.07, 7.99, 8.98], [1.48, 2.84, 10.87], [9.19, 7.74, 6.0], [3.72, 4.42, 10.54], [1.97, 8.43, 8.15], [5.26, 10.64, 9.85], [5.8, 1.23, 5.91], [2.91, 3.04, 8.19], [5.5, 5.51, 1.93], [5.79, 2.45, 8.94], [3.72, 8.02, 6.38], [8.14, 5.03, 5.78], [2.28, 7.1, 10.2], [1.83, 0.48, 1.63], [3.57, 0.13, 7.25], [10.44, 8.4, 8.68], [8.78, 2.41, 2.85], [8.26, 4.23, 8.82], [1.78, 5.56, 6.93], [0.16, 3.78, 8.32], [0.28, 1.44, 4.17], [5.15, 8.24, 3.67]]}}, "density": {"method": "The volume that VASP's r²SCAN+rVV10 gave after the learned potential's quench.", "known_error": "It was 4% from the measured density (root mean square) in 45 oxide glasses and dense films.", "g_per_cm3": 2.47}, "thermal_conductivity": {"method": "Calculated by the harmonic theory of Allen and Feldman, in r²SCAN+rVV10 without spin, by our plane-wave PAW DFT code. That relaxed the cell's atoms again at its volume, to 0.003 eV/Å, and found its force constants by perturbation theory, at 500 eV and Γ. They were interpolated to 4×4×4 wavevectors, with the long-ranged forces of the Born charges. A mode's diffusivity sums its couplings to the others by the heat flux, and we gave that sum's delta function a Gaussian's standard deviation of 1.6 meV, which is four spacings of the lower half of the modes. The modes have Bose–Einstein statistics, and the structure is frozen at every temperature. Anharmonicity, the long free paths of sound waves, any electrons' heat and a film's interfaces are left out.", "known_error": "It usually reads low, and it failed its check on films. For about 55 bulk oxide glasses at room temperature, it gave a median 0.8 of the measured value, and 0.65 to 1.1 for eight in ten. About a quarter of those were measured as diffusivities, which we multiplied by our own heat capacities. For 19 oxide and nitride films the median was 0.8 too, but that range was 0.5 to 1.6, and it predicted the changes between one laboratory's films no better than assuming none. In–Zn and In–Ga–Zn oxides read 0.45 to 0.75, and no oxide of Hf or Zr could be checked. Other temperatures are nearly unchecked, and the cold values can be much lower still, as Si₃N₄'s was at 100 K.", "at_300_k_w_per_m_k": 1.02, "along_x_y_and_z_at_300_k_w_per_m_k": [0.96, 1.09, 0.999], "by_temperature_w_per_m_k": {"100 K": 0.463, "150 K": 0.672, "200 K": 0.822, "250 K": 0.932, "300 K": 1.02, "400 K": 1.13, "500 K": 1.2, "600 K": 1.25}}, "dielectric_response": {"method": "Perturbation theory in r²SCAN+rVV10 by our DFT code, on a shifted 2×2×2 mesh, with the ions' part from the harmonic modes at Γ. One soft mode can dominate that part in a cell.", "known_error": "These weren't themselves checked against measurements. In 356 oxide cells both constants were a median 2% above those of a method in VASP, whose static constant erred by about 25% against measured oxides. That one was 1.6 to 1.8 times too high for five of nine films with much La or Zr, and only 0.4 to 0.6 of the four highest measured constants, those of Nb₂O₅, SrTa₂O₆, LaLuO₃ and a bismuth borate.", "electronic_dielectric_constant": 2.43, "static_dielectric_constant": 4.63, "mean_born_charges_e": {"Mg": 1.91, "N": -2.0, "O": -1.68, "Si": 3.23}}, "run_times": ["r²SCAN+rVV10 relaxation, perturbation theory with a field and Allen–Feldman sums in our DFT code (97 atoms): 374 s on 16 vCPUs (AMD EPYC)."]}